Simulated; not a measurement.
{"material": "amorphous B₀.₆Sc₀.₄O₁.₅ on 4H-SiC", "family": "amorphous insulators on GaN and silicon carbide", "design": {"channel": "4H-SiC", "host": "B", "guest": "Sc", "share": 0.4, "nitrogen": 0}, "what": "one periodic stack of amorphous B₀.₆Sc₀.₄O₁.₅ and 4H-SiC(0001), with two interfaces", "formula": "Sc18B26C120H24O78Si120", "method": "Quenched from the melt with the learned potential PET-MAD, and partly relaxed in r²SCAN with the channel's inner planes held. The barriers use this stack's line-up, HSE06 edges for the channel, and dielectric-dependent PBE0 edges for the vibrating glass. The channel is two mirrored halves, whose backs are capped with hydrogen and face each other across a gap.", "check_against_measurements": {"summary": "Barriers for holes were compared with 18 photoemission values from three groups, mostly of simple oxides on GaN. A change of insulator within one group's values was 0.63 eV off, against 1.03 eV for predicting no change, but among the metal oxides alone it was hardly better than predicting no change. Barriers for electrons failed the same check (1.6 eV off, no better than no change), and oxynitrides, the interface's own dipole and the other properties are unchecked.", "properties": {"barrier for holes": {"bar": "missed, with an error in a change of 0.63 eV, where 0.5 was allowed and predicting no change gives 1.03", "least_change_taken_as_resolved": "0.65 eV"}}, "failed": {"barrier for electrons": "an error in a change of 1.63 eV, against a bar of 0.50 and 1.60 for predicting no change"}}, "known_limit": "Against 12 measured cases on GaN and SiC, ten of this method's conduction edges were within about 0.8 eV, as often high as low. MgO's was about 3 eV too low, and that of an oxide of Al and Ti 1.5 eV too high. So a change in the barrier for electrons between insulators was no better than predicting none.", "caveats": ["By our own rule, a cell is partly crystallised if its cations' strongest Bragg peak is over half a perfect crystal's. Glassy ones have 0.15 to 0.4 of it, and some lie between.", "The hybrid's gaps of these glasses can miss those of real films by about 2 eV either way. Silica's is 9.9 eV against a measured 8.9 (Afanas'ev and Stesmans, 2000), and MgO's barriers on GaN are 2.3 eV for holes and 0.1 for electrons, against a measured 1.2 and 2.8 (Supardan and colleagues, 2019)."], "quench_ps": 14.1, "partly_crystallised": false, "strongest_bragg_peak_of_the_cations": 0.216, "barriers_ev": {"electrons": 1.095, "holes": 3.514}, "r2scan_gap_at_one_k_point_ev": 2.348, "largest_force_left_ev_angstrom": 0.067, "structure_from_learned_potential": {"lattice_angstrom": [[9.228, 5.328, 0.0], [-9.228, 5.328, 0.0], [0.0, 0.0, 45.685]], "sites_fractional": [["Si", 0.9973, 0.5009, 0.6002], ["Si", 0.1683, 0.837, 0.6012], ["Si", 0.0018, 0.003, 0.5998], ["Si", 0.1657, 0.3385, 0.5999], ["Si", 0.3342, 0.6698, 0.5993], ["Si", 0.3334, 0.175, 0.6004], ["Si", 0.4984, 0.5068, 0.5983], ["Si", 0.6608, 0.8309, 0.5996], ["Si", 0.5043, 0.0061, 0.6011], ["Si", 0.6657, 0.3362, 0.6009], ["Si", 0.8307, 0.6686, 0.6005], ["Si", 0.8359, 0.169, 0.599], ["C", 0.1666, 0.6694, 0.5872], ["C", 0.3356, 0.0055, 0.5876], ["C", 0.166, 0.1708, 0.5862], ["C", 0.3311, 0.5025, 0.5851], ["C", 0.4994, 0.8382, 0.5859], ["C", 0.5004, 0.3393, 0.5862], ["C", 0.666, 0.6699, 0.5852], ["C", 0.8312, 0.9979, 0.5869], ["C", 0.6685, 0.1701, 0.5863], ["C", 0.8321, 0.5024, 0.5866], ["C", 0.0011, 0.8356, 0.587], ["C", 1.0, 0.3359, 0.5855], ["Si", 0.1666, 0.6672, 0.5453], ["Si", 0.3338, 0.0009, 0.5455], ["Si", 0.1667, 0.1675, 0.5449], ["Si", 0.3326, 0.5001, 0.5444], ["Si", 0.5, 0.8346, 0.5447], ["Si", 0.5002, 0.3345, 0.5449], ["Si", 0.6667, 0.6672, 0.5444], ["Si", 0.8326, 0.999, 0.545], ["Si", 0.6668, 0.1673, 0.545], ["Si", 0.8328, 0.5001, 0.5452], ["Si", 0.0004, 0.8336, 0.5453], ["Si", 1.0, 0.3339, 0.5446], ["C", 0.1667, 0.5, 0.5311], ["C", 0.3333, 0.8333, 0.5311], ["C", 0.1667, 1.0, 0.5311], ["C", 0.3333, 0.3333, 0.5311], ["C", 0.5, 0.6667, 0.5311], ["C", 0.5, 0.1667, 0.5311], ["C", 0.6667, 0.5, 0.5311], ["C", 0.8333, 0.8333, 0.5311], ["C", 0.6667, 1.0, 0.5311], ["C", 0.8333, 0.3333, 0.5311], ["C", 0.0, 0.6667, 0.5311], ["C", 0.0, 0.1667, 0.5311], ["Si", 0.1667, 0.5, 0.4896], ["Si", 0.3333, 0.8333, 0.4896], ["Si", 0.1667, 1.0, 0.4896], ["Si", 0.3333, 0.3333, 0.4896], ["Si", 0.5, 0.6667, 0.4896], ["Si", 0.5, 0.1667, 0.4896], ["Si", 0.6667, 0.5, 0.4896], ["Si", 0.8333, 0.8333, 0.4896], ["Si", 0.6667, 1.0, 0.4896], ["Si", 0.8333, 0.3333, 0.4896], ["Si", 0.0, 0.6667, 0.4896], ["Si", 0.0, 0.1667, 0.4896], ["C", 0.1667, 0.6667, 0.4758], ["C", 0.3333, 0.0, 0.4758], ["C", 0.1667, 0.1667, 0.4758], ["C", 0.3333, 0.5, 0.4758], ["C", 0.5, 0.8333, 0.4758], ["C", 0.5, 0.3333, 0.4758], ["C", 0.6667, 0.6667, 0.4758], ["C", 0.8333, 0.0, 0.4758], ["C", 0.6667, 0.1667, 0.4758], ["C", 0.8333, 0.5, 0.4758], ["C", 0.0, 0.8333, 0.4758], ["C", 0.0, 0.3333, 0.4758], ["Si", 0.1667, 0.6667, 0.4345], ["Si", 0.3333, 0.0, 0.4345], ["Si", 0.1667, 0.1667, 0.4345], ["Si", 0.3333, 0.5, 0.4345], ["Si", 0.5, 0.8333, 0.4345], ["Si", 0.5, 0.3333, 0.4345], ["Si", 0.6667, 0.6667, 0.4345], ["Si", 0.8333, 0.0, 0.4345], ["Si", 0.6667, 0.1667, 0.4345], ["Si", 0.8333, 0.5, 0.4345], ["Si", 0.0, 0.8333, 0.4345], ["Si", 0.0, 0.3333, 0.4345], ["C", 1.0, 0.5, 0.4208], ["C", 0.1667, 0.8333, 0.4208], ["C", 0.0, 0.0, 0.4208], ["C", 0.1667, 0.3333, 0.4208], ["C", 0.3333, 0.6667, 0.4208], ["C", 0.3333, 0.1667, 0.4208], ["C", 0.5, 0.5, 0.4208], ["C", 0.6667, 0.8333, 0.4208], ["C", 0.5, 1.0, 0.4208], ["C", 0.6667, 0.3333, 0.4208], ["C", 0.8333, 0.6667, 0.4208], ["C", 0.8333, 0.1667, 0.4208], ["Si", 1.0, 0.5, 0.3794], ["Si", 0.1667, 0.8333, 0.3794], ["Si", 0.0, 0.0, 0.3794], ["Si", 0.1667, 0.3333, 0.3794], ["Si", 0.3333, 0.6667, 0.3794], ["Si", 0.3333, 0.1667, 0.3794], ["Si", 0.5, 0.5, 0.3794], ["Si", 0.6667, 0.8333, 0.3794], ["Si", 0.5, 1.0, 0.3794], ["Si", 0.6667, 0.3333, 0.3794], ["Si", 0.8333, 0.6667, 0.3794], ["Si", 0.8333, 0.1667, 0.3794], ["C", 0.1667, 0.6667, 0.3656], ["C", 0.3333, 0.0, 0.3656], ["C", 0.1667, 0.1667, 0.3656], ["C", 0.3333, 0.5, 0.3656], ["C", 0.5, 0.8333, 0.3656], ["C", 0.5, 0.3333, 0.3656], ["C", 0.6667, 0.6667, 0.3656], ["C", 0.8333, 0.0, 0.3656], ["C", 0.6667, 0.1667, 0.3656], ["C", 0.8333, 0.5, 0.3656], ["C", 0.0, 0.8333, 0.3656], ["C", 0.0, 0.3333, 0.3656], ["H", 0.1667, 0.6667, 0.3422], ["H", 0.3333, 0.0, 0.3422], ["H", 0.1667, 0.1667, 0.3422], ["H", 0.3333, 0.5, 0.3422], ["H", 0.5, 0.8333, 0.3422], ["H", 0.5, 0.3333, 0.3422], ["H", 0.6667, 0.6667, 0.3422], ["H", 0.8333, 0.0, 0.3422], ["H", 0.6667, 0.1667, 0.3422], ["H", 0.8333, 0.5, 0.3422], ["H", 0.0, 0.8333, 0.3422], ["H", 0.0, 0.3333, 0.3422], ["Si", 0.0044, 0.4997, 0.9976], ["Si", 0.1657, 0.8306, 0.001], ["Si", 0.9987, 0.0026, 0.9995], ["Si", 0.1724, 0.3333, 0.0007], ["Si", 0.3349, 0.6659, 0.0004], ["Si", 0.3313, 0.1625, 0.0005], ["Si", 0.5034, 0.4998, 0.0021], ["Si", 0.6662, 0.8347, 0.9998], ["Si", 0.4972, 0.9966, 0.9999], ["Si", 0.6657, 0.3319, 0.9971], ["Si", 0.8327, 0.6699, 0.9978], ["Si", 0.8358, 0.1693, 0.0001], ["C", 0.1664, 0.6647, 0.0139], ["C", 0.3322, 0.9973, 0.0141], ["C", 0.166, 0.1649, 0.0143], ["C", 0.3362, 0.5002, 0.0145], ["C", 0.5008, 0.8333, 0.014], ["C", 0.5009, 0.3308, 0.0138], ["C", 0.669, 0.669, 0.0138], ["C", 0.8324, 0.0008, 0.0137], ["C", 0.666, 0.1667, 0.0126], ["C", 0.8345, 0.5009, 0.0108], ["C", 0.9988, 0.834, 0.0132], ["C", 0.0035, 0.3349, 0.0134], ["Si", 0.1662, 0.6659, 0.055], ["Si", 0.3332, 0.9994, 0.0552], ["Si", 0.1662, 0.1662, 0.0552], ["Si", 0.3336, 0.5, 0.0554], ["Si", 0.5003, 0.8336, 0.0551], ["Si", 0.5006, 0.3326, 0.055], ["Si", 0.6677, 0.6675, 0.0551], ["Si", 0.8331, 0.0002, 0.0549], ["Si", 0.6664, 0.167, 0.0544], ["Si", 0.8336, 0.5003, 0.0537], ["Si", 0.9994, 0.8332, 0.0547], ["Si", 0.0007, 0.334, 0.0548], ["C", 0.1667, 0.5, 0.0688], ["C", 0.3333, 0.8333, 0.0688], ["C", 0.1667, 1.0, 0.0688], ["C", 0.3333, 0.3333, 0.0688], ["C", 0.5, 0.6667, 0.0688], ["C", 0.5, 0.1667, 0.0688], ["C", 0.6667, 0.5, 0.0688], ["C", 0.8333, 0.8333, 0.0688], ["C", 0.6667, 1.0, 0.0688], ["C", 0.8333, 0.3333, 0.0688], ["C", 0.0, 0.6667, 0.0688], ["C", 0.0, 0.1667, 0.0688], ["Si", 0.1667, 0.5, 0.1102], ["Si", 0.3333, 0.8333, 0.1102], ["Si", 0.1667, 1.0, 0.1102], ["Si", 0.3333, 0.3333, 0.1102], ["Si", 0.5, 0.6667, 0.1102], ["Si", 0.5, 0.1667, 0.1102], ["Si", 0.6667, 0.5, 0.1102], ["Si", 0.8333, 0.8333, 0.1102], ["Si", 0.6667, 1.0, 0.1102], ["Si", 0.8333, 0.3333, 0.1102], ["Si", 0.0, 0.6667, 0.1102], ["Si", 0.0, 0.1667, 0.1102], ["C", 0.1667, 0.6667, 0.124], ["C", 0.3333, 0.0, 0.124], ["C", 0.1667, 0.1667, 0.124], ["C", 0.3333, 0.5, 0.124], ["C", 0.5, 0.8333, 0.124], ["C", 0.5, 0.3333, 0.124], ["C", 0.6667, 0.6667, 0.124], ["C", 0.8333, 0.0, 0.124], ["C", 0.6667, 0.1667, 0.124], ["C", 0.8333, 0.5, 0.124], ["C", 0.0, 0.8333, 0.124], ["C", 0.0, 0.3333, 0.124], ["Si", 0.1667, 0.6667, 0.1654], ["Si", 0.3333, 0.0, 0.1654], ["Si", 0.1667, 0.1667, 0.1654], ["Si", 0.3333, 0.5, 0.1654], ["Si", 0.5, 0.8333, 0.1654], ["Si", 0.5, 0.3333, 0.1654], ["Si", 0.6667, 0.6667, 0.1654], ["Si", 0.8333, 0.0, 0.1654], ["Si", 0.6667, 0.1667, 0.1654], ["Si", 0.8333, 0.5, 0.1654], ["Si", 0.0, 0.8333, 0.1654], ["Si", 0.0, 0.3333, 0.1654], ["C", 1.0, 0.5, 0.179], ["C", 0.1667, 0.8333, 0.179], ["C", 0.0, 0.0, 0.179], ["C", 0.1667, 0.3333, 0.179], ["C", 0.3333, 0.6667, 0.179], ["C", 0.3333, 0.1667, 0.179], ["C", 0.5, 0.5, 0.179], ["C", 0.6667, 0.8333, 0.179], ["C", 0.5, 1.0, 0.179], ["C", 0.6667, 0.3333, 0.179], ["C", 0.8333, 0.6667, 0.179], ["C", 0.8333, 0.1667, 0.179], ["Si", 1.0, 0.5, 0.2205], ["Si", 0.1667, 0.8333, 0.2205], ["Si", 0.0, 0.0, 0.2205], ["Si", 0.1667, 0.3333, 0.2205], ["Si", 0.3333, 0.6667, 0.2205], ["Si", 0.3333, 0.1667, 0.2205], ["Si", 0.5, 0.5, 0.2205], ["Si", 0.6667, 0.8333, 0.2205], ["Si", 0.5, 1.0, 0.2205], ["Si", 0.6667, 0.3333, 0.2205], ["Si", 0.8333, 0.6667, 0.2205], ["Si", 0.8333, 0.1667, 0.2205], ["C", 0.1667, 0.6667, 0.2343], ["C", 0.3333, 0.0, 0.2343], ["C", 0.1667, 0.1667, 0.2343], ["C", 0.3333, 0.5, 0.2343], ["C", 0.5, 0.8333, 0.2343], ["C", 0.5, 0.3333, 0.2343], ["C", 0.6667, 0.6667, 0.2343], ["C", 0.8333, 0.0, 0.2343], ["C", 0.6667, 0.1667, 0.2343], ["C", 0.8333, 0.5, 0.2343], ["C", 0.0, 0.8333, 0.2343], ["C", 0.0, 0.3333, 0.2343], ["H", 0.1667, 0.6667, 0.2577], ["H", 0.3333, 0.0, 0.2577], ["H", 0.1667, 0.1667, 0.2577], ["H", 0.3333, 0.5, 0.2577], ["H", 0.5, 0.8333, 0.2577], ["H", 0.5, 0.3333, 0.2577], ["H", 0.6667, 0.6667, 0.2577], ["H", 0.8333, 0.0, 0.2577], ["H", 0.6667, 0.1667, 0.2577], ["H", 0.8333, 0.5, 0.2577], ["H", 0.0, 0.8333, 0.2577], ["H", 0.0, 0.3333, 0.2577], ["O", 0.4522, 0.4145, 0.8047], ["O", 0.8047, 0.5348, 0.6911], ["O", 0.8731, 0.3209, 0.7455], ["Sc", 0.1745, 0.0592, 0.7129], ["B", 0.7342, 0.76, 0.8845], ["Sc", 0.2033, 0.6796, 0.9377], ["O", 0.9652, 0.9367, 0.7189], ["O", 0.9932, 0.1172, 0.8269], ["B", 0.1388, 0.9257, 0.7635], ["O", 0.9915, 0.4895, 0.6356], ["O", 0.2231, 0.6775, 0.7184], ["O", 0.8565, 0.687, 0.8348], ["B", 0.1468, 0.5535, 0.7029], ["B", 0.5481, 0.4523, 0.7818], ["O", 0.6934, 0.2108, 0.7968], ["O", 0.3343, 0.6661, 0.9653], ["O", 0.5215, 0.0206, 0.6377], ["Sc", 0.0816, 0.7468, 0.8181], ["Sc", 0.2763, 0.179, 0.8842], ["O", 0.3266, 0.1598, 0.9652], ["O", 0.5401, 0.236, 0.7078], ["O", 0.154, 0.8189, 0.9649], ["O", 0.929, 0.1692, 0.9117], ["O", 0.3581, 0.8633, 0.9203], ["B", 0.4842, 0.6727, 0.6453], ["O", 0.0064, 0.3354, 0.8134], ["O", 0.7395, 0.6374, 0.8928], ["B", 0.951, 0.609, 0.6877], ["B", 0.8601, 0.3335, 0.8642], ["B", 0.8571, 0.8847, 0.6995], ["O", 0.4935, 0.5382, 0.6342], ["O", 0.0143, 0.0114, 0.6355], ["O", 0.4919, 0.9942, 0.7818], ["Sc", 0.6341, 0.6657, 0.9376], ["O", 0.1901, 0.3318, 0.9649], ["O", 0.8486, 0.1786, 0.9645], ["B", 0.9887, 0.4518, 0.818], ["B", 0.161, 0.8574, 0.6659], ["B", 0.7916, 0.7675, 0.8325], ["O", 0.6948, 0.9913, 0.8037], ["O", 0.6607, 0.328, 0.9611], ["O", 0.0015, 0.513, 0.6958], ["B", 0.6824, 0.8638, 0.7942], ["Sc", 0.0203, 0.8576, 0.9423], ["B", 0.5234, 0.7395, 0.7007], ["O", 0.049, 0.8593, 0.7869], ["O", 0.8698, 0.2162, 0.8562], ["O", 0.34, 0.1931, 0.6359], ["O", 0.0407, 0.7484, 0.6809], ["O", 0.3135, 0.7659, 0.7648], ["O", 0.3321, 0.2741, 0.714], ["O", 0.6258, 0.8075, 0.6362], ["O", 0.1386, 0.9642, 0.8997], ["Sc", 0.4835, 0.1716, 0.6591], ["Sc", 0.772, 0.0222, 0.932], ["O", 0.7985, 0.3641, 0.8878], ["O", 0.627, 0.3809, 0.7779], ["B", 0.6159, 0.2824, 0.7987], ["O", 0.8488, 0.1641, 0.6346], ["O", 0.2913, 0.8499, 0.8119], ["O", 0.2357, 0.3189, 0.9065], ["O", 0.9258, 0.4568, 0.8456], ["Sc", 0.8848, 0.5945, 0.8747], ["Sc", 0.6357, 0.2597, 0.9208], ["O", 0.5691, 0.8797, 0.6956], ["B", 0.2952, 0.4725, 0.9091], ["Sc", 0.2984, 0.3727, 0.6711], ["Sc", 0.7616, 0.3407, 0.7111], ["B", 0.2366, 0.7658, 0.7416], ["O", 0.6471, 0.3225, 0.6361], ["O", 0.7435, 0.7518, 0.6981], ["O", 0.4537, 0.2535, 0.9088], ["O", 0.7869, 0.2173, 0.6846], ["O", 0.9922, 0.0012, 0.9636], ["O", 0.7869, 0.8301, 0.805], ["Sc", 0.3692, 0.3293, 0.9423], ["Sc", 0.6781, 0.6006, 0.6678], ["O", 0.7309, 0.8394, 0.9074], ["Sc", 0.0008, 0.0305, 0.79], ["O", 0.8286, 0.6895, 0.9612], ["O", 0.174, 0.8369, 0.6368], ["O", 0.4843, 0.9864, 0.9645], ["O", 0.5673, 0.5538, 0.7618], ["B", 0.5512, 0.6694, 0.7538], ["O", 0.4799, 0.6409, 0.6763], ["O", 0.5923, 0.7866, 0.7724], ["O", 0.1733, 0.066, 0.76], ["O", 0.6651, 0.8348, 0.9636], ["O", 0.1142, 0.161, 0.6783], ["O", 0.1637, 0.3484, 0.6358], ["O", 0.18, 0.861, 0.7416], ["O", 0.5143, 0.5007, 0.9662], ["B", 0.4734, 0.9618, 0.9347], ["O", 0.8154, 0.6681, 0.6354], ["O", 0.603, 0.0581, 0.9197], ["O", 0.1918, 0.5126, 0.9118], ["O", 0.7323, 0.7998, 0.8559], ["O", 0.5049, 0.3952, 0.6792], ["B", 0.908, 0.2323, 0.7551], ["O", 0.0318, 0.7128, 0.91], ["Sc", 0.6884, 0.014, 0.6647], ["B", 0.4637, 0.3078, 0.7037], ["B", 0.4338, 0.3077, 0.8247], ["Sc", 0.9864, 0.344, 0.6609], ["O", 0.3594, 0.6721, 0.6348], ["B", 0.6231, 0.0624, 0.7945], ["Sc", 0.0362, 0.3253, 0.9377], ["O", 0.8662, 0.9826, 0.6761], ["O", 0.0966, 0.7806, 0.8624], ["O", 0.4959, 0.6675, 0.7272], ["O", 0.028, 0.5614, 0.8001], ["O", 0.9386, 0.1374, 0.7627], ["O", 0.2547, 0.9814, 0.6804], ["B", 0.1044, 0.8293, 0.89], ["B", 0.3644, 0.8671, 0.7874], ["O", 0.1808, 0.458, 0.6912], ["B", 0.0031, 0.0579, 0.6623], ["B", 0.9553, 0.2181, 0.8325], ["O", 0.3298, 0.2537, 0.845], ["O", 0.5297, 0.255, 0.8227], ["O", 0.0224, 0.4968, 0.9617], ["O", 0.4385, 0.5477, 0.9153]]}, "structure_after_r2scan": {"lattice_angstrom": [[9.228, 5.328, 0.0], [-9.228, 5.328, 0.0], [0.0, 0.0, 45.685]], "sites_fractional": [["Si", 0.9966, 0.4986, 0.6004], ["Si", 0.1677, 0.8339, 0.6011], ["Si", 0.0023, 0.0014, 0.5999], ["Si", 0.1643, 0.335, 0.5986], ["Si", 0.3348, 0.6665, 0.5997], ["Si", 0.3321, 0.1723, 0.5999], ["Si", 0.4975, 0.5013, 0.5974], ["Si", 0.6602, 0.828, 0.5993], ["Si", 0.5036, 0.0039, 0.6011], ["Si", 0.665, 0.3357, 0.601], ["Si", 0.83, 0.6663, 0.6006], ["Si", 0.8353, 0.1663, 0.5989], ["C", 0.1668, 0.6667, 0.5875], ["C", 0.3344, 0.0028, 0.5877], ["C", 0.1652, 0.1682, 0.5858], ["C", 0.331, 0.5001, 0.5849], ["C", 0.4987, 0.836, 0.5861], ["C", 0.4997, 0.3354, 0.5857], ["C", 0.6654, 0.667, 0.5852], ["C", 0.8311, 0.9957, 0.587], ["C", 0.6681, 0.1692, 0.5867], ["C", 0.8319, 0.501, 0.5867], ["C", 0.0005, 0.8334, 0.5873], ["C", 0.9987, 0.334, 0.5854], ["Si", 0.1667, 0.6665, 0.5453], ["Si", 0.3337, 0.0004, 0.5455], ["Si", 0.1666, 0.1669, 0.5446], ["Si", 0.3325, 0.4998, 0.5442], ["Si", 0.4997, 0.8342, 0.5448], ["Si", 0.5001, 0.3337, 0.5446], ["Si", 0.6667, 0.6668, 0.5444], ["Si", 0.8326, 0.9985, 0.545], ["Si", 0.6669, 0.1674, 0.5451], ["Si", 0.8327, 0.4998, 0.5452], ["Si", 0.0001, 0.8331, 0.5453], ["Si", 0.9996, 0.3336, 0.5445], ["C", 0.1667, 0.5, 0.5311], ["C", 0.3333, 0.8333, 0.5311], ["C", 0.1667, 1.0, 0.5311], ["C", 0.3333, 0.3333, 0.5311], ["C", 0.5, 0.6667, 0.5311], ["C", 0.5, 0.1667, 0.5311], ["C", 0.6667, 0.5, 0.5311], ["C", 0.8333, 0.8333, 0.5311], ["C", 0.6667, 1.0, 0.5311], ["C", 0.8333, 0.3333, 0.5311], ["C", 0.0, 0.6667, 0.5311], ["C", 0.0, 0.1667, 0.5311], ["Si", 0.1667, 0.5, 0.4896], ["Si", 0.3333, 0.8333, 0.4896], ["Si", 0.1667, 1.0, 0.4896], ["Si", 0.3333, 0.3333, 0.4896], ["Si", 0.5, 0.6667, 0.4896], ["Si", 0.5, 0.1667, 0.4896], ["Si", 0.6667, 0.5, 0.4896], ["Si", 0.8333, 0.8333, 0.4896], ["Si", 0.6667, 1.0, 0.4896], ["Si", 0.8333, 0.3333, 0.4896], ["Si", 0.0, 0.6667, 0.4896], ["Si", 0.0, 0.1667, 0.4896], ["C", 0.1667, 0.6667, 0.4758], ["C", 0.3333, 0.0, 0.4758], ["C", 0.1667, 0.1667, 0.4758], ["C", 0.3333, 0.5, 0.4758], ["C", 0.5, 0.8333, 0.4758], ["C", 0.5, 0.3333, 0.4758], ["C", 0.6667, 0.6667, 0.4758], ["C", 0.8333, 0.0, 0.4758], ["C", 0.6667, 0.1667, 0.4758], ["C", 0.8333, 0.5, 0.4758], ["C", 0.0, 0.8333, 0.4758], ["C", 0.0, 0.3333, 0.4758], ["Si", 0.1667, 0.6667, 0.4345], ["Si", 0.3333, 0.0, 0.4345], ["Si", 0.1667, 0.1667, 0.4345], ["Si", 0.3333, 0.5, 0.4345], ["Si", 0.5, 0.8333, 0.4345], ["Si", 0.5, 0.3333, 0.4345], ["Si", 0.6667, 0.6667, 0.4345], ["Si", 0.8333, 0.0, 0.4345], ["Si", 0.6667, 0.1667, 0.4345], ["Si", 0.8333, 0.5, 0.4345], ["Si", 0.0, 0.8333, 0.4345], ["Si", 0.0, 0.3333, 0.4345], ["C", 1.0, 0.5, 0.4208], ["C", 0.1667, 0.8333, 0.4208], ["C", 0.0, 0.0, 0.4208], ["C", 0.1667, 0.3333, 0.4208], ["C", 0.3333, 0.6667, 0.4208], ["C", 0.3333, 0.1667, 0.4208], ["C", 0.5, 0.5, 0.4208], ["C", 0.6667, 0.8333, 0.4208], ["C", 0.5, 1.0, 0.4208], ["C", 0.6667, 0.3333, 0.4208], ["C", 0.8333, 0.6667, 0.4208], ["C", 0.8333, 0.1667, 0.4208], ["Si", 1.0, 0.5, 0.3794], ["Si", 0.1667, 0.8333, 0.3794], ["Si", 0.0, 0.0, 0.3794], ["Si", 0.1667, 0.3333, 0.3794], ["Si", 0.3333, 0.6667, 0.3794], ["Si", 0.3333, 0.1667, 0.3794], ["Si", 0.5, 0.5, 0.3794], ["Si", 0.6667, 0.8333, 0.3794], ["Si", 0.5, 1.0, 0.3794], ["Si", 0.6667, 0.3333, 0.3794], ["Si", 0.8333, 0.6667, 0.3794], ["Si", 0.8333, 0.1667, 0.3794], ["C", 0.1667, 0.6667, 0.3656], ["C", 0.3333, 0.0, 0.3656], ["C", 0.1667, 0.1667, 0.3656], ["C", 0.3333, 0.5, 0.3656], ["C", 0.5, 0.8333, 0.3656], ["C", 0.5, 0.3333, 0.3656], ["C", 0.6667, 0.6667, 0.3656], ["C", 0.8333, 0.0, 0.3656], ["C", 0.6667, 0.1667, 0.3656], ["C", 0.8333, 0.5, 0.3656], ["C", 0.0, 0.8333, 0.3656], ["C", 0.0, 0.3333, 0.3656], ["H", 0.1667, 0.6667, 0.3422], ["H", 0.3333, 0.0, 0.3422], ["H", 0.1667, 0.1667, 0.3422], ["H", 0.3333, 0.5, 0.3422], ["H", 0.5, 0.8333, 0.3422], ["H", 0.5, 0.3333, 0.3422], ["H", 0.6667, 0.6667, 0.3422], ["H", 0.8333, 0.0, 0.3422], ["H", 0.6667, 0.1667, 0.3422], ["H", 0.8333, 0.5, 0.3422], ["H", 0.0, 0.8333, 0.3422], ["H", 0.0, 0.3333, 0.3422], ["Si", 0.004, 0.4994, 0.998], ["Si", 0.1655, 0.8301, 0.0008], ["Si", 0.9978, 0.0007, 0.9995], ["Si", 0.1724, 0.3321, 0.0006], ["Si", 0.3349, 0.6651, 0.0007], ["Si", 0.3313, 0.1618, 0.0007], ["Si", 0.5021, 0.4976, 0.0025], ["Si", 0.6649, 0.8331, 0.0001], ["Si", 0.4971, 0.9961, 0.9999], ["Si", 0.6656, 0.3307, 0.9979], ["Si", 0.8321, 0.6676, 0.9984], ["Si", 0.8351, 0.1681, 0.0002], ["C", 0.1666, 0.6646, 0.0139], ["C", 0.3322, 0.9966, 0.0139], ["C", 0.1653, 0.1636, 0.0141], ["C", 0.3356, 0.499, 0.0145], ["C", 0.5003, 0.8328, 0.0141], ["C", 0.5006, 0.3296, 0.014], ["C", 0.6679, 0.6674, 0.0138], ["C", 0.8321, 0.9997, 0.0135], ["C", 0.6658, 0.1653, 0.0127], ["C", 0.8343, 0.4997, 0.0111], ["C", 0.9988, 0.833, 0.0131], ["C", 0.0034, 0.3339, 0.0132], ["Si", 0.1662, 0.666, 0.055], ["Si", 0.3331, 0.9992, 0.0552], ["Si", 0.166, 0.1658, 0.0552], ["Si", 0.3334, 0.4997, 0.0554], ["Si", 0.5002, 0.8335, 0.0552], ["Si", 0.5003, 0.3322, 0.0551], ["Si", 0.6673, 0.6671, 0.0552], ["Si", 0.833, 0.9999, 0.0549], ["Si", 0.6663, 0.1665, 0.0545], ["Si", 0.8336, 0.5001, 0.0539], ["Si", 0.9994, 0.8331, 0.0548], ["Si", 0.0008, 0.3338, 0.0548], ["C", 0.1667, 0.5, 0.0688], ["C", 0.3333, 0.8333, 0.0688], ["C", 0.1667, 1.0, 0.0688], ["C", 0.3333, 0.3333, 0.0688], ["C", 0.5, 0.6667, 0.0688], ["C", 0.5, 0.1667, 0.0688], ["C", 0.6667, 0.5, 0.0688], ["C", 0.8333, 0.8333, 0.0688], ["C", 0.6667, 1.0, 0.0688], ["C", 0.8333, 0.3333, 0.0688], ["C", 0.0, 0.6667, 0.0688], ["C", 0.0, 0.1667, 0.0688], ["Si", 0.1667, 0.5, 0.1102], ["Si", 0.3333, 0.8333, 0.1102], ["Si", 0.1667, 1.0, 0.1102], ["Si", 0.3333, 0.3333, 0.1102], ["Si", 0.5, 0.6667, 0.1102], ["Si", 0.5, 0.1667, 0.1102], ["Si", 0.6667, 0.5, 0.1102], ["Si", 0.8333, 0.8333, 0.1102], ["Si", 0.6667, 1.0, 0.1102], ["Si", 0.8333, 0.3333, 0.1102], ["Si", 0.0, 0.6667, 0.1102], ["Si", 0.0, 0.1667, 0.1102], ["C", 0.1667, 0.6667, 0.124], ["C", 0.3333, 0.0, 0.124], ["C", 0.1667, 0.1667, 0.124], ["C", 0.3333, 0.5, 0.124], ["C", 0.5, 0.8333, 0.124], ["C", 0.5, 0.3333, 0.124], ["C", 0.6667, 0.6667, 0.124], ["C", 0.8333, 0.0, 0.124], ["C", 0.6667, 0.1667, 0.124], ["C", 0.8333, 0.5, 0.124], ["C", 0.0, 0.8333, 0.124], ["C", 0.0, 0.3333, 0.124], ["Si", 0.1667, 0.6667, 0.1654], ["Si", 0.3333, 0.0, 0.1654], ["Si", 0.1667, 0.1667, 0.1654], ["Si", 0.3333, 0.5, 0.1654], ["Si", 0.5, 0.8333, 0.1654], ["Si", 0.5, 0.3333, 0.1654], ["Si", 0.6667, 0.6667, 0.1654], ["Si", 0.8333, 0.0, 0.1654], ["Si", 0.6667, 0.1667, 0.1654], ["Si", 0.8333, 0.5, 0.1654], ["Si", 0.0, 0.8333, 0.1654], ["Si", 0.0, 0.3333, 0.1654], ["C", 1.0, 0.5, 0.179], ["C", 0.1667, 0.8333, 0.179], ["C", 0.0, 0.0, 0.179], ["C", 0.1667, 0.3333, 0.179], ["C", 0.3333, 0.6667, 0.179], ["C", 0.3333, 0.1667, 0.179], ["C", 0.5, 0.5, 0.179], ["C", 0.6667, 0.8333, 0.179], ["C", 0.5, 1.0, 0.179], ["C", 0.6667, 0.3333, 0.179], ["C", 0.8333, 0.6667, 0.179], ["C", 0.8333, 0.1667, 0.179], ["Si", 1.0, 0.5, 0.2205], ["Si", 0.1667, 0.8333, 0.2205], ["Si", 0.0, 0.0, 0.2205], ["Si", 0.1667, 0.3333, 0.2205], ["Si", 0.3333, 0.6667, 0.2205], ["Si", 0.3333, 0.1667, 0.2205], ["Si", 0.5, 0.5, 0.2205], ["Si", 0.6667, 0.8333, 0.2205], ["Si", 0.5, 1.0, 0.2205], ["Si", 0.6667, 0.3333, 0.2205], ["Si", 0.8333, 0.6667, 0.2205], ["Si", 0.8333, 0.1667, 0.2205], ["C", 0.1667, 0.6667, 0.2343], ["C", 0.3333, 0.0, 0.2343], ["C", 0.1667, 0.1667, 0.2343], ["C", 0.3333, 0.5, 0.2343], ["C", 0.5, 0.8333, 0.2343], ["C", 0.5, 0.3333, 0.2343], ["C", 0.6667, 0.6667, 0.2343], ["C", 0.8333, 0.0, 0.2343], ["C", 0.6667, 0.1667, 0.2343], ["C", 0.8333, 0.5, 0.2343], ["C", 0.0, 0.8333, 0.2343], ["C", 0.0, 0.3333, 0.2343], ["H", 0.1667, 0.6667, 0.2577], ["H", 0.3333, 0.0, 0.2577], ["H", 0.1667, 0.1667, 0.2577], ["H", 0.3333, 0.5, 0.2577], ["H", 0.5, 0.8333, 0.2577], ["H", 0.5, 0.3333, 0.2577], ["H", 0.6667, 0.6667, 0.2577], ["H", 0.8333, 0.0, 0.2577], ["H", 0.6667, 0.1667, 0.2577], ["H", 0.8333, 0.5, 0.2577], ["H", 0.0, 0.8333, 0.2577], ["H", 0.0, 0.3333, 0.2577], ["O", 0.4614, 0.3768, 0.8005], ["O", 0.8043, 0.5229, 0.6916], ["O", 0.8768, 0.2873, 0.7457], ["Sc", 0.1716, 0.0419, 0.7138], ["B", 0.7466, 0.7416, 0.8867], ["Sc", 0.2063, 0.6779, 0.9381], ["O", 0.9578, 0.9005, 0.7161], ["O", 0.9775, 0.0845, 0.8278], ["B", 0.1363, 0.9006, 0.7653], ["O", 0.9889, 0.4846, 0.6359], ["O", 0.2287, 0.6688, 0.7174], ["O", 0.8355, 0.6342, 0.8365], ["B", 0.1508, 0.5441, 0.7023], ["B", 0.5486, 0.4045, 0.7764], ["O", 0.6606, 0.1348, 0.7887], ["O", 0.3361, 0.6644, 0.9656], ["O", 0.5218, 0.0197, 0.6378], ["Sc", 0.0605, 0.6943, 0.8197], ["Sc", 0.2869, 0.1725, 0.8839], ["O", 0.3269, 0.1596, 0.9653], ["O", 0.5527, 0.2211, 0.7053], ["O", 0.1514, 0.8171, 0.9646], ["O", 0.9407, 0.1702, 0.9126], ["O", 0.3644, 0.8576, 0.9203], ["B", 0.4897, 0.6694, 0.6457], ["O", 0.9713, 0.2903, 0.8121], ["O", 0.7383, 0.6129, 0.895], ["B", 0.9508, 0.5956, 0.688], ["B", 0.8652, 0.3131, 0.8665], ["B", 0.8516, 0.8689, 0.6974], ["O", 0.4917, 0.5219, 0.6338], ["O", 0.0218, 0.0125, 0.6355], ["O", 0.4455, 0.913, 0.7876], ["Sc", 0.6321, 0.6607, 0.9393], ["O", 0.1902, 0.3305, 0.9645], ["O", 0.8483, 0.1772, 0.9644], ["B", 0.9617, 0.4111, 0.8172], ["B", 0.1597, 0.8461, 0.6658], ["B", 0.7825, 0.7246, 0.8345], ["O", 0.6643, 0.9261, 0.805], ["O", 0.6617, 0.3261, 0.9619], ["O", 0.0022, 0.5013, 0.6973], ["B", 0.6591, 0.8008, 0.7968], ["Sc", 0.0134, 0.8497, 0.942], ["B", 0.5743, 0.7334, 0.7001], ["O", 0.0627, 0.8342, 0.7905], ["O", 0.8609, 0.1892, 0.8577], ["O", 0.3388, 0.1922, 0.6356], ["O", 0.0416, 0.7324, 0.6801], ["O", 0.2632, 0.697, 0.7677], ["O", 0.3454, 0.2322, 0.7237], ["O", 0.6261, 0.8016, 0.6359], ["O", 0.1417, 0.958, 0.8989], ["Sc", 0.4811, 0.1685, 0.6588], ["Sc", 0.7899, 0.0174, 0.9331], ["O", 0.8053, 0.3466, 0.8898], ["O", 0.6182, 0.3239, 0.7717], ["B", 0.5985, 0.22, 0.7921], ["O", 0.849, 0.1597, 0.6345], ["O", 0.263, 0.7394, 0.8187], ["O", 0.2494, 0.319, 0.9038], ["O", 0.9377, 0.4358, 0.8476], ["Sc", 0.8837, 0.5719, 0.8776], ["Sc", 0.636, 0.2441, 0.9232], ["O", 0.5921, 0.8711, 0.6957], ["B", 0.2987, 0.4696, 0.9085], ["Sc", 0.3028, 0.3763, 0.6667], ["Sc", 0.7685, 0.3266, 0.7128], ["B", 0.2262, 0.7365, 0.7427], ["O", 0.645, 0.3308, 0.6367], ["O", 0.7233, 0.7382, 0.6962], ["O", 0.458, 0.2424, 0.9094], ["O", 0.7946, 0.2101, 0.685], ["O", 0.9871, 0.9954, 0.9632], ["O", 0.7768, 0.7836, 0.8065], ["Sc", 0.3685, 0.3254, 0.9421], ["Sc", 0.6675, 0.5649, 0.6658], ["O", 0.7626, 0.832, 0.9093], ["Sc", 0.9804, 0.9881, 0.792], ["O", 0.8274, 0.6849, 0.9618], ["O", 0.1745, 0.8313, 0.6367], ["O", 0.4848, 0.987, 0.9644], ["O", 0.5715, 0.5069, 0.7561], ["B", 0.5494, 0.624, 0.7532], ["O", 0.4886, 0.6291, 0.6758], ["O", 0.5607, 0.7061, 0.7782], ["O", 0.1445, 0.0303, 0.7609], ["O", 0.6634, 0.8317, 0.9638], ["O", 0.121, 0.1546, 0.6797], ["O", 0.16, 0.341, 0.6347], ["O", 0.1868, 0.845, 0.7435], ["O", 0.5121, 0.4945, 0.9665], ["B", 0.4803, 0.9536, 0.935], ["O", 0.8112, 0.6618, 0.6357], ["O", 0.6132, 0.0451, 0.9206], ["O", 0.1929, 0.5062, 0.912], ["O", 0.7398, 0.7749, 0.8578], ["O", 0.4818, 0.3678, 0.6826], ["B", 0.8875, 0.1851, 0.7565], ["O", 0.036, 0.707, 0.9101], ["Sc", 0.6887, 0.0064, 0.6646], ["B", 0.4615, 0.2795, 0.7069], ["B", 0.4393, 0.2705, 0.8211], ["Sc", 0.9846, 0.3363, 0.6602], ["O", 0.3617, 0.6626, 0.6353], ["B", 0.5862, 0.9878, 0.7942], ["Sc", 0.0346, 0.328, 0.939], ["O", 0.8703, 0.9725, 0.6755], ["O", 0.0792, 0.7688, 0.8618], ["O", 0.5178, 0.6615, 0.7278], ["O", 0.9751, 0.5087, 0.7982], ["O", 0.901, 0.0788, 0.7644], ["O", 0.2508, 0.9689, 0.6809], ["B", 0.1004, 0.8215, 0.8894], ["B", 0.3249, 0.7786, 0.7927], ["O", 0.184, 0.4505, 0.6896], ["B", 0.0111, 0.0531, 0.6629], ["B", 0.9364, 0.1833, 0.833], ["O", 0.3483, 0.2336, 0.8436], ["O", 0.5185, 0.2, 0.8168], ["O", 0.0225, 0.4983, 0.9619], ["O", 0.4416, 0.5494, 0.9153]]}, "definitions": "The barrier for holes is the channel's valence edge less the insulator's, and that for electrons is the insulator's conduction edge less the channel's. By our own rule, the glass's valence edge passes over one filled level for every 20 anions, which in oxides usually puts it 0.2 to 0.7 eV under the highest, and with nitrogen can put it further. Its conduction edge passes over up to as many empty levels that are spread over fewer than ten atoms.", "run_times": ["r²SCAN and HSE06 on the channel's crystal (8 atoms): 8 s on 16 vCPUs (Intel Xeon).", "melt, quench and vibrations of the glass with PET-MAD, 6 runs (120 atoms): 2,357 to 3,299 s each on 4 vCPUs (AMD EPYC).", "r²SCAN relaxation of the glass in the DFT code, 6 runs (120 atoms): 150 to 556 s each on 16 vCPUs (AMD EPYC).", "levels of the glass in the DFT code, once with HSE06 and twice with dielectric-dependent PBE0, 6 runs (120 atoms): 279 to 596 s each on 16 vCPUs (AMD EPYC, Intel Xeon).", "melt and quench of the insulator on the channel with PET-MAD, 10 runs (290 atoms): 1,171 to 2,320 s each on 16 vCPUs (AMD EPYC, Intel Xeon).", "r²SCAN relaxation of the stack in the DFT code, 10 runs (386 atoms): 237 to 563 s each on 16 vCPUs (AMD EPYC, Intel Xeon)."]}